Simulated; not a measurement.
{"formula": "BaRuO3", "space_group": "P6_3/mmc", "property": "magnetocrystalline anisotropy and orbital moments", "method": {"name": "r²SCAN with spin–orbit coupling, by second variation with a local stand-in for r²SCAN's exchange–correlation kernel in the spins' response", "program": "dft", "known_error": "On 20 ferromagnetic metals in our tests, given their measured structures and orders, it had the measured easy direction for 15 and the anisotropy constant within a factor of two for 10, but another order can reverse its sign."}, "notes": ["These values belong to the calculated collinear order, which may well not be the real one, and another order would have others.", "The finest k-mesh has 1,568 points, with 152 empty bands and a smearing of 0.1 eV.", "An element's sites are numbered as they come in the structure.", "The remaining notes are on the crystal's structure and ground state.", "Without a U, r²SCAN can turn an insulating oxide or halide with moments into a metal.", "r²SCAN can give a metal moments that are too large, or that the real one lacks, and can choose the wrong order."], "caution": "The crystal's structure or ground state is in some doubt; see the notes after the results.", "values": {"anisotropy_constant_MJ_per_m3": null}, "structure": {"cell": {"a": 5.748, "c": 9.54}, "sites": [["Ba", "2a", 0, 0, 0], ["Ba", "2c", "1/3", "2/3", 0.25], ["Ru", "4f", "1/3", "2/3", 0.6152], ["O", "6g", 0.5, 0, 0], ["O", "6h", 0.821, 0.642, 0.25]], "relaxed_in": "r²SCAN", "starting_structure": "a calculated one from the Materials Project"}, "ground_state": {"method": "r²SCAN", "program": "dft", "energy_above_hull_meV_per_atom": 0, "magnetic_order": "antiferromagnetic"}, "notes_on_the_results": {"notes": ["None of the figures below is given as a value, since it is an oxide or a halide that comes out as a metal, which is often false and then spoils the anisotropy.", "Spin–orbit coupling is added to the collinear state by second variation. In r²SCAN the spin moments within atomic spheres are Ru ±0.95, O1 ±0.21 μB.", "The spins come out lying in the plane at right angles to c. Along c they cost 0.352 meV per magnetic atom more, so K = −0.83 MJ/m³, to within about 0.06 from the k-points and their smearing.", "Orbital moments within atomic spheres, in second variation, with the spins along c and then along a, and positive where parallel to the atom's spin: Ru 0.029 and 0.013; O1 0.005 and 0.004 μB.", "In the calculated order, spins are opposed in all of the Ru–Ru pairs at 2.57 Å. The real crystal's pattern can be another.", "The remaining notes are on the crystal's structure and ground state.", "The Ru ions lie on a symmetry axis and, by a rough count from the net moment, may have their d level partly filled, and no run started from a Jahn–Teller distortion that alternates from ion to ion. So r²SCAN could have missed a gap that needs such a distortion, or an order of the orbitals or charges.", "The ground state leaves out spin–orbit coupling, which is strong on Ru, and can change or remove the moments, and with them the order and any gap."]}, "run_times": {"this_property": ["r²SCAN single point with force-theorem magnetic anisotropy, 2 runs (20 atoms, 196 k-points, spin-polarised): 65 s and 2.4 min (1,568-point k-mesh for the non-self-consistent bands) on 16 vCPUs (Intel Xeon).", "pymatgen, Ewald sums of magnetic dipoles: 1 s on 4 vCPUs (AMD EPYC).", "Together these used 55 vCPU-minutes."]}}